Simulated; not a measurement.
{"defect": "a vacancy of O", "place": "5.8 Å into the amorphous HfO₂ from interface 1, amorphous InGa₃Zn₂O₈ under amorphous HfO₂", "stack": "amorphous HfO₂ on amorphous InGa₃Zn₂O₈", "series": ["the O vacancy in a stack of amorphous HfO₂ on amorphous InGa₃Zn₂O₈, by its depth at interface 1, amorphous InGa₃Zn₂O₈ under amorphous HfO₂"], "model": "The clean cell has 260 atoms and is 11.0 × 11.0 Å in the plane. It repeats 14 Å of amorphous InGa₃Zn₂O₈ and 12 Å of amorphous HfO₂, with no vacuum. The periodic stack has 14 Å of amorphous InGa₃Zn₂O₈ and 12 Å of amorphous HfO₂, with two abrupt interfaces and no hydrogen. Both glasses were melted and quenched together, with walls to keep their cations from mixing, on the learned potential NEP89, and then annealed on the learned potential PET-MAD, while a restraint kept the layers from polarising along the normal. This one was chosen from 8 that r²SCAN relaxed, by their energies, gaps, built-in fields and odd coordinations. It was quenched as InGaZnO₄, and Ga then replaced half of the In, evenly in depth and on the sites with fewer neighbours. r²SCAN aged it by keeping whichever of 601 local disturbances lowered it, and relaxed its atoms and its period at a fixed area. The glass rearranged on that replacement, with atoms moving by up to 2.3 Å, so a site may have other neighbours than in the InGaZnO₄ stack. It is one model of many possible local structures.", "method": "Plane-wave PAW DFT in our DFT code, with waves that fade out about a cutoff of 510 eV and end at 561, the one k-point (¼, ¼, ¼) and 0.01 eV of Gaussian smearing. The meta-GGA r²SCAN and the screened hybrid HSE06 each relaxed all the atoms, at a fixed lattice. The learned potential PET-MAD, which knows no charge, relaxed 36 starts near this site and proposed 8 forms. Rough neutral single points, and then the relaxed states' orbitals, suggested which charges could be stable with the Fermi level between about 0.3 and 4.5 eV on HSE06's scale below. No charge past ±4 was tried, nor past ±2 in a cell that differs from the clean one only by an O atom or an added H. r²SCAN relaxed the likeliest forms, and some that were built by rule, with the charge +2, +1 or 0. In each charge that it held, it also relaxed any new form among the lowest two that another learned potential found from those forms and 32 or more distortions. That search had two rounds, whose starts and forms are counted together, repeats included. The second had more and other distortions, and handed up to twice as many forms to r²SCAN. HSE06 relaxed the lowest of them and further starts, with the charge +2 or 0. Each charge's lowest state was then solved again, in every functional, with a free spin and a search for lower electronic states. A charge counts only if it stays at the defect. Its periodic images are removed by this study's own solution of Komsa and Pasquarello's model, with a Gaussian charge and a fitted dipole between layers of calculated permittivity, lined up at the far atoms. As a check, HSE06 relaxed each state again in a cell of twice the area, without that search. A layer's band edges are calculated apart, in the same functional on a k-mesh, and lined up by the potential at its inner atoms. They are the bulk material's, and lack a thin layer's confinement, though a monolayer's are those of the lone sheet. A crystal's have r²SCAN's shift from spin–orbit coupling, which nothing else has, and a glass's lie in the tails of its bands. No energy has vibrations or temperature.", "known_errors": "Against 10 measured levels of dangling bonds at Si and SiC under SiO₂, HSE06 was 0.58 eV off on average (28% of the gap). That failed our check, as it did no better between like cases than predicting no change. On Si its +1/0 levels were on average 0.31 eV too low (28%), and its 0/−1 levels 0.13 eV too high (12%). On SiC those of a C adatom over a second-layer C, which may not be the measured centre, were 2.01 eV too high (62%). Against 46 measured levels of main-group defects in bulk crystals, placed in the middle of such stacks' channels, HSE06 gave a value for 43, and was 0.13 eV off on average (7% of the gap). That missed our marks, but beat predicting no change between like cases. Against 24 measured levels of transition metals placed likewise, HSE06 was 0.18 eV off on average (13% of the gap). That passed our check. Against 9 measured levels in insulators, which are less surely assigned, HSE06 gave a value for 7, and was 0.54 eV off on average (8% of the insulator's calculated gap), mostly too low. That missed our marks, but beat predicting no change between like cases. Against 36 measured valence offsets at insulators, HSE06 was 0.73 eV off on average (36% of their size), mostly too low. That missed our marks, but beat predicting no change between like cases. HSE06's isotropic hyperfine couplings were a median of 22% from 9 measured ones. That missed our marks, but beat predicting no change between like cases. A 4×4 k-mesh moved r²SCAN's formation energies of seven defects by up to 0.03 eV (about 1%) in a stack on Si that is 12 Å wide, and a Si vacancy's by 0.18 eV (about 5%) in one of 11 Å. The search for forms had one round unless the method says two, and it can miss a lower one, above all in a glass. After one round, a harder search put some charge over 0.1 eV lower in r²SCAN in 18 of 70 random defects, by 0.55 eV on average (19% of those formation energies) and up to 1.3. After two, a third round did so in 8 of 50 others, by 0.47 eV on average (23% of those formation energies) and up to 1.0. A state with fewer than two unpaired electrons had our DFT code's light search for lower electronic states, and its standard one lowered none of 180 such states. In 139 defects, VASP's r²SCAN levels on the same structures differed by 0.02 eV on average (0.8% of the first layer's HSE06 gap).", "notes": ["A cell of twice the area moves HSE06's energy of charge +2 by -0.15 eV, so the values aren't converged to better than that.", "No vacancy was annealed. An ionic glass can close up around an ionised one, so charge +2 may reach lower forms, which would raise its levels. In two bulk cells of amorphous IGZO, anneals gained 0.5 to 0.9 eV, though much of that may have been the glass's own ageing.", "None of the other charges that were tried gave HSE06 a deep level in that range. This cell can't show a shallow level.", "The defect may have further levels in its own layer's wider gap, since a charge whose orbital lies in the bands of amorphous InGa₃Zn₂O₈ can't be kept on it here.", "In HSE06 the valence band of amorphous HfO₂ reaches into the gap of amorphous InGa₃Zn₂O₈, to 0.52 eV, so a level or a Fermi level under that lies in that band."], "conventions": "Edges, levels and orbitals count from each functional's own valence edge of amorphous InGa₃Zn₂O₈, where that layer comes nearest to the defect. A formation energy has the Fermi level there, and exchanges atoms with O₂ molecules. Atoms keep their numbers in the clean stack. The near atoms' places count from the defect's centre, with z across the layers. Each is at its periodic image nearest that, so a bond may cross the cell's edge. An IAO charge is an atom's charge in our DFT code's intrinsic atomic orbitals.", "the_site_in_the_clean_stack_in_HSE06": {"atoms": [{"atom": "O221", "bonds_angstrom": ["Hf 1.988", "Hf 2.174", "Hf 2.291", "Hf 2.787"], "bond_angles_degrees": [85.8, 86.9, 102.7, 106.9, 124.4, 137.6], "iao_charge": -0.77}], "distances_between_its_neighbours_angstrom": [3.34, 3.49, 3.99]}, "band_edges_eV": {"HSE06": {"amorphous InGa₃Zn₂O₈": {"valence": 0.0, "conduction": 2.86}, "amorphous HfO₂": {"valence": 0.52, "conduction": 6.07}}, "HISS": {"amorphous InGa₃Zn₂O₈": {"valence": 0.0, "conduction": 3.81}, "amorphous HfO₂": {"valence": 0.57, "conduction": 6.93}}, "TASK": {"amorphous InGa₃Zn₂O₈": {"valence": 0.0, "conduction": 2.71}, "amorphous HfO₂": {"valence": 0.37, "conduction": 5.69}}, "r²SCAN": {"amorphous InGa₃Zn₂O₈": {"valence": 0.0, "conduction": 1.71}, "amorphous HfO₂": {"valence": 0.4, "conduction": 4.84}}}, "lowest held charges as the Fermi level rises through the gap of amorphous InGa₃Zn₂O₈": {"HSE06": ["+2"], "HISS": ["+2"], "TASK": ["+2"], "r²SCAN": ["+2"]}, "charge_states": [{"charge": "+2", "formation_energy_eV": {"HSE06": -3.28, "HISS": -4.14, "r²SCAN": -1.22}, "in_HSE06": {"net_spin_moment_mu_B": 0, "atoms": [{"atom": "Hf164", "bonds_angstrom": {"O248": 2.027, "O88": 2.057, "O198": 2.094, "O117": 2.131, "O73": 2.153, "O201": 2.259}, "iao_charge": 1.59, "iao_charge_in_the_clean_stack": 1.61}, {"atom": "Hf167", "bonds_angstrom": {"O254": 2.025, "O92": 2.036, "O139": 2.062, "O201": 2.09, "O243": 2.108, "O246": 2.295}, "iao_charge": 1.54, "iao_charge_in_the_clean_stack": 1.52}, {"atom": "Hf176", "bonds_angstrom": {"O208": 2.061, "O254": 2.078, "O138": 2.081, "O131": 2.086, "O126": 2.095, "O216": 2.116}, "iao_charge": 1.55, "iao_charge_in_the_clean_stack": 1.56}], "distances_across_the_defect_angstrom": {"Hf164–Hf167": 3.88, "Hf167–Hf176": 3.9, "Hf164–Hf176": 4.88}, "new_bonds_angstrom": {"O73–Hf164": 2.15, "Hf178–O242": 2.41}, "largest_move_of_a_host_atom_angstrom": {"within 5 Å": 0.66, "beyond": 0.36}, "included_correction_for_periodic_images_eV": 0.18, "near_atoms_angstrom": {"O254": [-1.44, -1.13, 0.97], "Hf167": [-0.76, -1.99, -0.73], "O201": [-0.37, -0.59, -2.23], "O126": [0.52, 0.24, 2.38], "Hf176": [-1.5, 0.66, 2.03], "Hf164": [1.07, 1.14, -2.1], "O92": [0.89, -2.57, 0.31], "O202": [2.66, -0.2, 0.76], "O131": [-2.21, 1.65, 0.33], "Hf166": [1.51, -1.48, 1.91], "O88": [2.44, -0.37, -1.82], "O198": [-0.57, 2.41, -1.84], "O248": [2.2, 2.12, -0.73], "O208": [-0.8, 2.5, 2.64], "Hf153": [3.38, 1.75, 1.02], "O247": [0.16, -2.58, 3.09], "O135": [2.01, 2.96, 1.89], "O139": [-0.13, -3.61, -1.85], "O216": [-1.89, -0.79, 3.52], "O246": [-1.41, -3.79, 0.54], "O243": [-2.54, -2.81, -1.53], "O117": [1.41, 0.29, -4.02], "O138": [-3.55, 0.77, 2.36], "O73": [1.79, 2.87, -3.16]}}, "change of HSE06's formation energy in a cell of twice the area, eV": -0.15}], "to_add_to_HSE06's_formation_energies_eV": {"with O from amorphous HfO₂ that is in equilibrium with the element Hf": -5.2}, "charges_tried_and_not_held": {"HSE06": {"0": "an electron lay in the stack's own empty states, wholly or in part"}, "r²SCAN": {"+1": "an electron lay in the stack's own empty states, wholly or in part", "0": "an electron lay in the stack's own empty states, wholly or in part"}}, "agreement_of_the_functionals": {"formation_energies_of_one_sign": "1 of 1"}, "run_times": ["r²SCAN relaxation in our DFT code, 10 runs (259 to 260 atoms): 178 to 976 s each on 16 vCPUs (AMD EPYC, Intel Xeon).", "search of the defect's forms with the learned potential PET-MAD, 2 runs (259 atoms): 295 to 428 s each on 16 vCPUs (AMD EPYC).", "r²SCAN single point with a search for lower states in our DFT code, 2 runs (259 to 260 atoms): 201 to 253 s each on 32 vCPUs (AMD EPYC).", "r²SCAN rough single points on the proposed forms in our DFT code (259 atoms): 231 s on 16 vCPUs (AMD EPYC).", "relaxations with a learned potential, and not DFT, 2 runs (259 atoms): 8 to 15 s each on one shared H100.", "HSE06 relaxation in our DFT code (260 atoms): 405 s on 32 vCPUs (AMD EPYC).", "HSE06 single point with a search for lower states in our DFT code (260 atoms): 1,134 s on 32 vCPUs (AMD EPYC).", "HSE06 relaxation in our DFT code, 3 runs (259 to 520 atoms): 24 to 60 s each on one H200.", "HSE06 relaxation in our DFT code (259 atoms): 54 s on one H100.", "HSE06 single point with a search for lower states in our DFT code (259 atoms): 70 s on one H100.", "HISS single point with a search for lower states in our DFT code (259 atoms): 80 s on one H200.", "HISS single point with a search for lower states in our DFT code (260 atoms): 1,857 s on 32 vCPUs (Intel Xeon).", "TASK single point with a search for lower states in our DFT code, 2 runs (259 to 260 atoms): 219 to 305 s each on 32 vCPUs (AMD EPYC)."]}